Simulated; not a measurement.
{"formula": "Rb2TeF8", "space_group": "Imm2", "property": "electric field gradients and quadrupole couplings", "method": {"name": "r²SCAN", "program": "dft", "known_error": "In our tests on 74 crystals, 83 quadrupole couplings of various elements lay typically 10% from the measured ones, and within 25% four times in five, though small ones can be far off."}, "notes": ["The gradients are for atoms at rest. Vzz is the tensor's principal value of largest size. A coupling is the size of eQVzz/h, for the isotope's tabulated quadrupole moment Q (Stone, IAEA, INDC(NDS)-0833, 2021). A site's number counts its element's sites in the structure's order.", "Spin–orbit coupling is left out, which can move the gradients at and beside Te. In our tests it moved some heavy elements' by next to nothing, and Bi's in Bi₂Se₃ by over half.", "The remaining notes are on the crystal's structure and ground state.", "The gap of a halide in r²SCAN is typically 25 to 35% too narrow, by our tests."], "values": {"sites": {"Rb": {"Vzz_1e21_V_per_m2": -6.52, "asymmetry": 0.56, "Vzz_axis": "at 31° to its shortest bond (to F)", "isotope": "87Rb", "quadrupole_coupling_size_MHz": 21.1, "highest_NQR_line_MHz": 11.1}, "Te": {"Vzz_1e21_V_per_m2": 5.01, "asymmetry": 0.61}, "F1": {"Vzz_1e21_V_per_m2": 19.6, "asymmetry": 0.09}, "F2": {"Vzz_1e21_V_per_m2": 18.1, "asymmetry": 0.04}, "F3": {"Vzz_1e21_V_per_m2": 19.7, "asymmetry": 0.11}}}, "structure": {"cell": {"a": 5.929, "b": 12.147, "c": 5.164}, "sites": [["Rb", "4d", 0, 0.3221, 0], ["Te", "2a", 0, 0, 0.1141], ["F", "4c", 0.2661, 0, 0.3292], ["F", "4d", 0, 0.1401, 0.3175], ["F", "8e", 0.1983, 0.0967, 0.9147]], "relaxed_in": "r²SCAN", "starting_structure": "a guess, made by putting other elements into another crystal's structure, and relaxing or resizing it with learned potentials"}, "ground_state": {"method": "r²SCAN", "program": "dft", "energy_above_hull_meV_per_atom": 0, "magnetic_order": "none"}, "run_times": {"this_property": ["r²SCAN single point with electric field gradients (11 atoms, 240 k-points): 28 s on 4 vCPUs (Intel Xeon)."]}}